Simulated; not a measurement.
{"formula": "CdBeTe2", "space_group": "P-4m2", "property": "large polarons", "method": {"name": "r²SCAN+rVV10, by Fröhlich's model and Feynman's solution of it, from the band masses, the Born charges and the vibrations at Γ, with the response to a field in r²SCAN", "program": "dft", "known_error": "In our tests on six simple semiconductors and halides, the electrons' coupling lay within 20% of the value that follows from measurements in five (listed by Devreese, arXiv:cond-mat/0004497) and was half of it in CuCl (whose measured phonon we took from memory), and holes, edges of d or f bands and compounds of Pb, Bi or Po weren't tested."}, "notes": ["Spin–orbit coupling is left out. Where an edge is made of the levels of Te, other than s levels, it can change that carrier's mass severalfold, and the other values change with the mass.", "Masses are in electron masses, at the polar phonons' energy from each band edge, and α is the Fröhlich coupling. The model leaves out short-range forces, which can trap a carrier whatever its α.", "The remaining notes are on the crystal's structure and ground state.", "The gap in r²SCAN+rVV10 is typically 20 to 30% too narrow, by our tests.", "With spin–orbit coupling a gap in r²SCAN+rVV10 is usually too narrow, so it needn't be nearer the real one than the gap without."], "values": {"electron_frohlich_coupling": 0.482, "electron_polaron_binding_meV": 13, "electron_polaron_mass_m_e": 0.33, "hole_frohlich_coupling": 0.553, "hole_polaron_binding_meV": 15, "hole_polaron_mass_m_e": 0.47, "mean_longitudinal_polar_phonon_meV": 27}, "structure": {"cell": {"a": 4.233, "c": 6.265}, "sites": [["Cd", "1a", 0, 0, 0], ["Be", "1c", 0.5, 0.5, 0.5], ["Te", "2g", 0, 0.5, 0.2901]], "relaxed_in": "r²SCAN+rVV10", "starting_structure": "a calculated one from the Open Quantum Materials Database"}, "ground_state": {"method": "r²SCAN+rVV10", "program": "dft", "energy_above_hull_meV_per_atom": 57, "magnetic_order": "none"}, "notes_on_the_results": {"notes": ["ε∞ is 7.31 and ε₀ is 9.90, and 1/ε∞ − 1/ε₀, as a mean over directions, is 0.0358. The longitudinal polar modes that screen most lie between 8 and 56 meV. One mean stands for them only roughly.", "Electrons, at M: the conductivity mass is 0.30, and α uses ⟨√m⟩² = 0.32. Summed over the polar modes, α is 0.48, and with a mean phonon of 27 meV the length √(ħ/2mω) is 21.0 Å. The polaron is bound by 13.3 meV, and its mass is 0.33.", "Holes, at Γ: the conductivity mass is 0.42, and α uses ⟨√m⟩² = 0.43, over 2 bands. Summed over the polar modes, α is 0.55, and with a mean phonon of 27 meV the length √(ħ/2mω) is 18.1 Å. The polaron is bound by 15.3 meV, and its mass is 0.47. By direction and band, the masses run from about 0.12 to 2.1 or more, so one mass stands for them only roughly.", "The remaining notes are on the crystal's structure and ground state.", "Another structure of this formula, one built by analogy in space group I-42d, lies 39 meV per atom below the crystal."]}, "run_times": {"this_property": ["r²SCAN+rVV10 finite-difference Γ-point phonons with their ground state (4 atoms, 150 k-points): 22 s on 16 vCPUs (Intel Xeon).", "r²SCAN DFPT permittivity and Born charges with their ground state (4 atoms, 150 k-points, further k-points of its own for the field's response): 40 s on 4 vCPUs (Intel Xeon).", "r²SCAN+rVV10 single point with band energies, 3 runs (4 atoms, 96 k-points): from 5 s (bands at 4 k-points) to 10 s (bands at 49 k-points) on 4 vCPUs (Intel Xeon), summing to 24 s.", "Together these used 10 vCPU-minutes."]}}